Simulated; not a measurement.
{"formula": "WMoTeSe3", "space_group": "P3m1", "property": "refractive index and optical absorption", "method": {"name": "r²SCAN+rVV10 by independent particles, moved to HSE06's gap, without excitons, local fields, phonons or spin–orbit coupling", "program": "dft", "known_error": "In our tests on 54 crystals with direct gaps over 1.2 eV, it missed the refractive index measured below the gap by 3% on average, while Abbe numbers were about a quarter too high, and absorption near the edge was often only half the measured."}, "notes": ["Local fields would lower the index and the absorption most for light polarised perpendicular to its layers. In our tests on four layered semiconductors, that index less the one within the layers was 0.2 to 0.6 too high, so a large birefringence may be half the real one, and a small one many times too small or of the wrong sign. If p, d or f levels of W and Te form a band edge, spin–orbit coupling mixes them, which can brighten a weak or forbidden transition, though not one that parity forbids, and can shrink the spread between polarisations.", "The remaining notes are on the crystal's structure and ground state.", "Without spin–orbit coupling, a narrow gap in r²SCAN+rVV10 of a compound of Sb, Te, Hg or Tl can be too wide as well as too narrow."], "caution": "Some of these results are doubtful; see the notes after them.", "values": {"refractive_index_at_long_wavelengths": 3.67, "electronic_permittivity": 13.4, "refractive_index_at_589_nm": 4.23, "refractive_index_at_589_nm_by_polarisation": {"across c": 4.57, "along c": 3.55}, "birefringence_at_long_wavelengths": 0.766, "birefringence_at_589_nm": 1.015, "abbe_number": null, "onset_of_direct_absorption_at_1_per_μm_eV": 1.51, "onset_above_band_gap_eV": 0.62, "onset_of_direct_absorption_at_10_per_μm_eV": 1.82, "direct_absorption_at_589_nm_per_μm": 21, "efficiency_of_an_ideal_solar_cell_0.5_μm_thick_by_direct_absorption_percent": 16.3}, "structure": {"cell": {"a": 3.356, "c": 26.832}, "sites": [["W", "1a", 0, 0, 0], ["W", "1b", "1/3", "2/3", 0.2432], ["Mo", "1a", 0, 0, 0.4859], ["Mo", "1b", "1/3", "2/3", 0.7425], ["Te", "1a", 0, 0, 0.6729], ["Te", "1a", 0, 0, 0.8121], ["Se", "1a", 0, 0, 0.1819], ["Se", "1a", 0, 0, 0.3045], ["Se", "1b", "1/3", "2/3", 0.0613], ["Se", "1b", "1/3", "2/3", 0.4248], ["Se", "1b", "1/3", "2/3", 0.5471], ["Se", "1b", "1/3", "2/3", 0.9386]], "relaxed_in": "r²SCAN+rVV10", "starting_structure": "a calculated one from the Alexandria database"}, "ground_state": {"method": "r²SCAN+rVV10", "program": "dft", "energy_above_hull_meV_per_atom": 26, "magnetic_order": "none"}, "notes_on_the_results": {"notes": ["Every transition is moved up by 0.29 eV, which makes the least direct gap 1.05 eV, as in HSE06. The band gap in HSE06 is 0.89 eV, and without phonons nothing is absorbed between the two.", "The transition across r²SCAN+rVV10's least direct gap, at K, is weak: its Kane energy 2|p|²/m is 0.01 eV, as a mean over polarisations (0.02 across c and 0.00 along c). The first transition at that point whose mean Kane energy is 1 eV or more lies 0.70 eV higher.", "Direct absorption that is under 1 per μm, but can still matter in a thick piece, begins at the least direct gap of 1.05 eV.", "Some polarisation reaches 1 per μm at 1.51 eV, and at 1.79 eV all of them do, a spread of 0.29 eV. By axis, it is first reached at 1.51 eV across c and 1.79 eV along c.", "Up to 8 eV, the mean ε₂, smoothed by 0.1 eV, has peaks of 8.7 at 2.1 eV, 15 at 3.0 eV and 15 at 4.8 eV.", "Light of 589 nm lies above the direct gap, so the index there is the real part of a complex one, which we haven't tested and which can change fast with the wavelength. The mean index doesn't rise from 656 nm to 486, where it is 4.47 and 4.38, so it has no Abbe number.", "Sunlight (AM1.5G) offers 52.1 mA/cm² above the band gap of 0.89 eV, of which a film 500 nm thick on a mirror, with no reflection at its front, absorbs 30.1 by direct transitions. With only the radiative loss of a perfect absorber with that gap, a film's efficiency would be 16.3%.", "Spin–orbit coupling, which is left out, narrows the least direct gap by 0.19 eV, and may move the onsets by as much.", "The onsets share the error of HSE06's gap. In our tests on 27 semiconductors to which it gave under 1 eV, HSE06 missed the measured gap by 0.2 eV on average."]}, "run_times": {"this_property": ["HSE06 single point with band energies (12 atoms, 64 k-points, bands at 5 k-points): 78 s on 16 vCPUs (AMD EPYC).", "HSE06 single point (12 atoms, 64 k-points): 63 s on 16 vCPUs (AMD EPYC).", "r²SCAN+rVV10 single point with independent-particle optics, 2 runs (12 atoms, 144 k-points): 64 s (1 k-point for the optics, 38 empty bands) and 11 min (70 empty bands, k·p interpolation between the k-points) on 4 vCPUs (AMD EPYC).", "Together these used 85 vCPU-minutes."]}}